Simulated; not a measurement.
{"series": "Exchange of hydroxide, oxide or water for HF, to give M(IV) with 4 × fluoride, at a net charge of 0", "what_changes": "the element M", "about": "These values are gathered from the members' own records, and the series may have further members that aren't given here. A pair of members is compared in the methods that have both. The methods disagree on it if two put it in opposite orders, each by more than any stated margin, and it's otherwise too close to tell if one is within that margin. Signs are counted likewise. A percentage is null where the mean size is within the margin. Agreement between methods doesn't show that they're right.", "quantities": [{"quantity": "log₁₀ K of exchange, with 12 outer waters", "methods_and_checks": ["Single points in def2-TZVPD and SMD water, with any CCSD(T) in a local approximation (DLPNO) and near its basis limit, on B3LYP-D4's structures and vibrations of the lowest forms that a learned potential proposed, at 25 °C. Any CCSD(T) has ωB97M-V's outer waters. All methods share their arrangements, which scatter by about 6 kJ/mol a solute, so small differences between members may be chance. We found too few measured constants of this sort to check it. As a rough guide, this is the check of our binding constants. Against 553 binding constants that were measured, or follow from measured constants, ωB97M-V's values with 12 outer waters were 2.5 powers of ten off on average (50% of their mean size), with a mean error of +1.8.", {"for": ["Ti"], "about": "The local approximation can err more for a metal's oxo ions than for other species. On seven such reactions it was within 0.04 eV of canonical CCSD(T) for four, and off by 1.0, 2.2 and 2.3 powers of ten for the rest, the last being for HMnO₄'s pKa with no outer waters, which it puts at −2.0 against the canonical −4.3 (about 50% off)."}], "members": [{"member": "Si", "note": "[SiF₃(OH)(H₂O)₂] + HF ⇌ [SiF₄(H₂O)₂] + H₂O.", "ωB97M-V": 5.5, "PBE0-D3(BJ)": 5.7, "r²SCAN-D4": 5.1}, {"member": "Ti", "note": "[TiF₃(OH)(H₂O)₂] + HF ⇌ [TiF₄(H₂O)₂] + H₂O.", "ωB97M-V": 5.3, "PBE0-D3(BJ)": 4.8, "r²SCAN-D4": 3.9, "CCSD(T)": 5.0}, {"member": "Ge", "note": "[GeF₃(OH)(H₂O)₂] + HF ⇌ [GeF₄(H₂O)₂] + H₂O.", "ωB97M-V": 6.1, "PBE0-D3(BJ)": 3.7, "r²SCAN-D4": 5.0, "CCSD(T)": 5.5}, {"member": "Zr", "note": "[ZrF₃(OH)(H₂O)₄] + HF ⇌ [ZrF₄(H₂O)₄] + H₂O.", "ωB97M-V": 8.7, "PBE0-D3(BJ)": 8.1, "r²SCAN-D4": 7.8, "CCSD(T)": 8.6}, {"member": "Mo", "note": "[MoF₃(OH)(H₂O)₂] + HF ⇌ [MoF₄(H₂O)₂] + H₂O. Its record lists a doubt.", "ωB97M-V": 3.6, "PBE0-D3(BJ)": 2.8, "r²SCAN-D4": 2.1}, {"member": "Ru", "note": "[RuF₃(OH)(H₂O)₂] + HF ⇌ [RuF₄(H₂O)₂] + H₂O.", "ωB97M-V": -0.8, "PBE0-D3(BJ)": -1.5, "r²SCAN-D4": -2.0}, {"member": "Sn", "note": "[SnF₃(OH)(H₂O)₂] + HF ⇌ [SnF₄(H₂O)₂] + H₂O.", "ωB97M-V": 2.8, "PBE0-D3(BJ)": 2.8, "r²SCAN-D4": 2.4, "CCSD(T)": 2.5}, {"member": "Te", "note": "[TeF₃(OH)(H₂O)] + HF ⇌ [TeF₄(H₂O)] + H₂O.", "ωB97M-V": -0.6, "PBE0-D3(BJ)": -1.3, "r²SCAN-D4": -1.5}, {"member": "Hf", "note": "[HfF₃(OH)(H₂O)₂] + HF + H₂O ⇌ [HfF₄(H₂O)₄].", "ωB97M-V": 5.9, "PBE0-D3(BJ)": 0.5, "r²SCAN-D4": 3.7, "CCSD(T)": 4.0}], "agreement": {"margin": 0.5, "all methods": {"on_each_member's_sign": {"agree": 8, "disagree": 0, "too_close_to_tell": 1}, "on_each_pair's_order": {"agree": 26, "disagree": 5, "too_close_to_tell": 5}}, "PBE0-D3(BJ) against ωB97M-V": {"on_each_member's_sign": {"agree": 8, "disagree": 0, "too_close_to_tell": 1}, "on_each_pair's_order": {"agree": 26, "disagree": 5, "too_close_to_tell": 5}, "mean_difference": -1.21, "mean_absolute_difference_as_percent_of_the_mean_size": 28.8, "mean_absolute_difference_in_changes_between_members_as_percent_of_their_mean_size": 45.8}, "r²SCAN-D4 against ωB97M-V": {"on_each_member's_sign": {"agree": 9, "disagree": 0}, "on_each_pair's_order": {"agree": 29, "disagree": 0, "too_close_to_tell": 7}, "mean_difference": -1.11, "mean_absolute_difference_as_percent_of_the_mean_size": 25.4, "mean_absolute_difference_in_changes_between_members_as_percent_of_their_mean_size": 17.8}, "CCSD(T) against ωB97M-V": {"on_each_member's_sign": {"agree": 5, "disagree": 0}, "on_each_pair's_order": {"agree": 7, "disagree": 1, "too_close_to_tell": 2}, "mean_difference": -0.64, "mean_absolute_difference_as_percent_of_the_mean_size": 11.1, "mean_absolute_difference_in_changes_between_members_as_percent_of_their_mean_size": 31.0}}}, {"quantity": "log₁₀ K of exchange, with no outer waters", "methods_and_checks": ["Single points in def2-TZVPD and SMD water, with any CCSD(T) in a local approximation (DLPNO) and near its basis limit, on B3LYP-D4's structures and vibrations of the lowest forms that a learned potential proposed, at 25 °C. Each species' form was chosen by ωB97M-V, allowing for outer waters, and so needn't be its lowest without them, or in another method. We found too few measured constants of this sort to check it. As a rough guide, this is the check of our binding constants. Against 553 binding constants that were measured, or follow from measured constants, ωB97M-V's values with no outer waters were 9.3 powers of ten off on average (185% of their mean size), with a mean error of +9.3.", {"for": ["Ti"], "about": "The local approximation can err more for a metal's oxo ions than for other species. On seven such reactions it was within 0.04 eV of canonical CCSD(T) for four, and off by 1.0, 2.2 and 2.3 powers of ten for the rest, the last being for HMnO₄'s pKa with no outer waters, which it puts at −2.0 against the canonical −4.3 (about 50% off)."}], "members": [{"member": "Si", "note": "[SiF₃(OH)(H₂O)] + HF ⇌ [SiF₄(H₂O)₂].", "ωB97M-V": 4.9, "PBE0-D3(BJ)": 4.0, "r²SCAN-D4": 5.6, "LC-ωPBE-D3(BJ)": 4.7, "CCSD(T)": 3.9}, {"member": "Ti", "note": "[TiF₃(OH)(H₂O)₂] + HF ⇌ [TiF₄(H₂O)₂] + H₂O.", "ωB97M-V": 7.1, "PBE0-D3(BJ)": 7.0, "r²SCAN-D4": 7.7, "LC-ωPBE-D3(BJ)": 7.7, "CCSD(T)": 6.8}, {"member": "Ge", "note": "[GeF₃(OH)(H₂O)₂] + HF ⇌ [GeF₄(H₂O)₂] + H₂O.", "ωB97M-V": 6.3, "PBE0-D3(BJ)": 6.2, "r²SCAN-D4": 6.9, "LC-ωPBE-D3(BJ)": 6.5, "CCSD(T)": 5.7}, {"member": "Zr", "note": "[ZrF₃(OH)(H₂O)₄] + HF ⇌ [ZrF₄(H₂O)₄] + H₂O.", "ωB97M-V": 10.4, "PBE0-D3(BJ)": 10.2, "r²SCAN-D4": 10.7, "LC-ωPBE-D3(BJ)": 10.8, "CCSD(T)": 10.2}, {"member": "Mo", "note": "[MoF₃(OH)(H₂O)₂] + HF ⇌ [MoF₄(H₂O)₂] + H₂O. Its record lists a doubt.", "ωB97M-V": 4.2, "PBE0-D3(BJ)": 3.7, "r²SCAN-D4": 4.3, "LC-ωPBE-D3(BJ)": 4.8}, {"member": "Ru", "note": "[RuF₃(OH)(H₂O)₂] + HF ⇌ [RuF₄(H₂O)₂] + H₂O.", "ωB97M-V": 1.2, "PBE0-D3(BJ)": 0.8, "r²SCAN-D4": 1.3, "LC-ωPBE-D3(BJ)": 1.8}, {"member": "Sn", "note": "[SnF₃(OH)(H₂O)₂] + HF ⇌ [SnF₄(H₂O)₂] + H₂O.", "ωB97M-V": 5.8, "PBE0-D3(BJ)": 5.7, "r²SCAN-D4": 6.3, "LC-ωPBE-D3(BJ)": 6.2, "CCSD(T)": 5.5}, {"member": "Te", "note": "[TeF₃(OH)] + HF ⇌ [TeF₄(H₂O)].", "ωB97M-V": 0.8, "PBE0-D3(BJ)": 0.8, "r²SCAN-D4": 2.3, "LC-ωPBE-D3(BJ)": 0.5, "CCSD(T)": -0.9}, {"member": "Hf", "note": "[HfF₃(OH)(H₂O)₂] + HF + H₂O ⇌ [HfF₄(H₂O)₄].", "ωB97M-V": 5.7, "PBE0-D3(BJ)": 3.1, "r²SCAN-D4": 6.5, "LC-ωPBE-D3(BJ)": 3.5, "CCSD(T)": 3.8}], "agreement": {"margin": 0.5, "all methods": {"on_each_member's_sign": {"agree": 8, "disagree": 1}, "on_each_pair's_order": {"agree": 29, "disagree": 3, "too_close_to_tell": 4}}, "PBE0-D3(BJ) against ωB97M-V": {"on_each_member's_sign": {"agree": 9, "disagree": 0}, "on_each_pair's_order": {"agree": 30, "disagree": 2, "too_close_to_tell": 4}, "mean_difference": -0.544, "mean_absolute_difference_as_percent_of_the_mean_size": 10.6, "mean_absolute_difference_in_changes_between_members_as_percent_of_their_mean_size": 22.7}, "r²SCAN-D4 against ωB97M-V": {"on_each_member's_sign": {"agree": 9, "disagree": 0}, "on_each_pair's_order": {"agree": 32, "disagree": 0, "too_close_to_tell": 4}, "mean_difference": 0.578, "mean_absolute_difference_as_percent_of_the_mean_size": 11.2, "mean_absolute_difference_in_changes_between_members_as_percent_of_their_mean_size": 14.1}, "LC-ωPBE-D3(BJ) against ωB97M-V": {"on_each_member's_sign": {"agree": 8, "disagree": 0, "too_close_to_tell": 1}, "on_each_pair's_order": {"agree": 30, "disagree": 2, "too_close_to_tell": 4}, "mean_difference": 0.0111, "mean_absolute_difference_as_percent_of_the_mean_size": 11.9, "mean_absolute_difference_in_changes_between_members_as_percent_of_their_mean_size": 25.7}, "CCSD(T) against ωB97M-V": {"on_each_member's_sign": {"agree": 6, "disagree": 1}, "on_each_pair's_order": {"agree": 18, "disagree": 0, "too_close_to_tell": 3}, "mean_difference": -0.857, "mean_absolute_difference_as_percent_of_the_mean_size": 14.6, "mean_absolute_difference_in_changes_between_members_as_percent_of_their_mean_size": 25.4}}}, {"quantity": "the product's shortest bond from the centre to that ligand, in Å", "methods_and_checks": ["B3LYP-D4 in C-PCM water, with no outer waters. Each species' form was chosen by ωB97M-V, allowing for outer waters, and so needn't be its lowest without them, or in another method."], "members": [{"member": "Si", "note": "In [SiF₄(H₂O)₂].", "B3LYP-D4": 1.65}, {"member": "Ti", "note": "In [TiF₄(H₂O)₂].", "B3LYP-D4": 1.796}, {"member": "Ge", "note": "In [GeF₄(H₂O)₂].", "B3LYP-D4": 1.784}, {"member": "Zr", "note": "In [ZrF₄(H₂O)₄].", "B3LYP-D4": 2.008}, {"member": "Mo", "note": "In [MoF₄(H₂O)₂].", "B3LYP-D4": 1.926}, {"member": "Ru", "note": "In [RuF₄(H₂O)₂].", "B3LYP-D4": 1.881}, {"member": "Sn", "note": "In [SnF₄(H₂O)₂].", "B3LYP-D4": 1.97}, {"member": "Te", "note": "In [TeF₄(H₂O)].", "B3LYP-D4": 1.927}, {"member": "Hf", "note": "In [HfF₄(H₂O)₄].", "B3LYP-D4": 2.015}]}]}